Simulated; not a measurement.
{"formula": "K3SbS4", "space_group": "Cmc2_1", "property": "relaxed structure and ground state", "method": {"name": "r²SCAN+D3", "program": "dft", "in_general": "The crystal is relaxed with density functional theory in a plane-wave PAW code, using r²SCAN+D3, with spin. That is r²SCAN, a meta-GGA functional, with the D3(BJ) correction for dispersion forces. DFT starts from a learned potential's guess (PET-MAD or PET-OMat) where that lies near the starting structure, and from the starting structure too where the guess goes far. A few collinear magnetic orders are tried wherever a moment survives, and the relaxation keeps the starting symmetry unless such an order lowers it. All this is at 0 K, for perfectly ordered crystals, without zero-point energy, spin–orbit coupling or a Hubbard U. D3 adds an attraction between pairs of atoms, whose strength goes by their elements and their numbers of neighbours. It is used with Becke–Johnson damping and without its three-body term. D4 has one, but its pair terms differ too, since they depend on charges and have other fitted numbers. In the binding between layers, chains or molecules, that difference outweighed the triples in about half of 38 crystals that we compared. For some elements the pairs' strength can change abruptly with the number of neighbours, which put steps of up to 75 meV per atom in the energies of their measured crystals as we scaled the cells. Such steps turned up with Cr, Mn, Fe, Co, Ni, Ge, Mo, Tc, Ru, Pd, In, Sn, W, Re, Tl and Pb, though seldom with some of them."}, "structure": {"cell": {"a": 10.579, "b": 11.223, "c": 7.634}, "sites": [["K", "4a", 0, 0.2021, 0], ["K", "8b", 0.2232, 0.4694, 0.0089], ["Sb", "4a", 0, 0.2553, 0.5009], ["S", "4a", 0, 0.07, 0.3565], ["S", "4a", 0, 0.4104, 0.2936], ["S", "8b", 0.1807, 0.2709, 0.6776]], "relaxed_in": "r²SCAN+D3", "starting_structure": "a measured one from the Crystallography Open Database", "before_relaxation": {"space_group": "Cmc2_1", "cell": {"a": 10.712, "b": 11.289, "c": 7.705}, "sites": [["K", "4a", 0, 0.2007, 0], ["K", "8b", 0.2232, 0.4699, 0.0078], ["Sb", "4a", 0, 0.2547, 0.4996], ["S", "4a", 0, 0.071, 0.3553], ["S", "4a", 0, 0.4091, 0.2957], ["S", "8b", 0.1778, 0.2692, 0.6748]]}}, "values": {"volume_Å3_per_atom": 28.32, "density_g_per_cm3": 2.69, "formation_energy_eV_per_atom": -1.097, "band_gap_eV": 2.7, "least_direct_gap_eV": 2.7, "magnetic_order": "none"}, "measured": ["Measured at an unlisted temperature: a = 10.712 Å, b = 11.289 Å and c = 7.705 Å (Bensch and Dürichen, Zeitschrift für Kristallographie - New Crystal Structures 212, 95, 1997; COD 8103946). The relaxed volume is 2.7% smaller. In the measured cell, the relaxed fractional coordinates put every atom within 0.04 Å of its measured place."], "notes_on_the_results": {"notes": ["Relaxed K₃SbS₄: space group Cmc2_1, 16 atoms in the primitive cell, 28.32 Å³ per atom, 2.69 g/cm³", "Neighbours: K1 has 7 S (5 at 3.10 to 3.24 and 2 at 3.65 Å). K2 has 6 S at 3.16 to 3.40 Å. Sb has 4 S at 2.35 Å [SbS₄ tetrahedron]. S1 has 1 Sb at 2.35 Å and 4 K (1 at 3.10, 2 at 3.18 and 1 at 3.24 Å). S2 has 1 Sb at 2.35 Å and 5 K (2 at 3.18, 1 at 3.24 and 2 at 3.28 Å). S3 has 1 Sb at 2.35 Å and 5 K at 3.16 to 3.65 Å. The shortest K–K distance is 3.82 Å and K–Sb 3.86 Å.", "Formation energy: −1.097 eV per atom, from bcc K (space group Im-3m), rhombohedral Sb (space group R-3m) and orthorhombic S₈ (space group Fddd).", "Magnetism: no moments survive from a start with parallel spins.", "Band gap (r²SCAN+D3): 2.70 eV, direct, at Γ."]}, "run_times": {"this_calculation": ["r²SCAN+D3 single point, 2 runs (16 atoms): 15 s (3×3×3 k-mesh, spin-polarised) and 17 s (96 k-points) on 4 vCPUs (AMD EPYC).", "r²SCAN+D3 relaxation (16 atoms, 3×3×3 k-mesh, 5 steps): 11 s on 16 vCPUs (Intel Xeon).", "r²SCAN+D3 single point with band energies (16 atoms, 3×3×3 k-mesh, bands at 33 k-points): 8 s on 16 vCPUs (AMD EPYC).", "r²SCAN+D3 single point with band energies (16 atoms, 3×3×3 k-mesh, bands at 4 k-points): 8 s on 4 vCPUs (AMD EPYC).", "s-dftd3, D3 dispersion energies at several volumes (16 atoms): 1 s on 4 vCPUs (AMD EPYC).", "Together these used 7.8 vCPU-minutes."]}}